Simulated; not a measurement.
{"material": "V₂AlC on AlGaN₂(000-1)", "family": "contacts to nitride semiconductors", "design": {"semiconductor": "AlGaN2", "face": "(000-1)", "contact": "V2AlC"}, "name": "V₂AlC on AlGaN₂(000-1)", "semiconductor": "AlGaN2", "semiconductor_face": "(000-1)", "contact": "V2AlC", "contact_structure": "MAX phase", "contact_space_group": "P6_3/mmc", "spin": "none, so any magnetic order is left out", "terminating_element": null, "segregated_element": null, "method": "Periodic cells of alternating semiconductor and contact, each with two interfaces and its own orientation of the contact, which takes the strain. The learned potential PET-MAD chose each cell's endings and arrangement. Our DFT code then relaxed all but the semiconductor's middle in r²SCAN (PAW, 480 eV). A barrier joins r²SCAN's Fermi level to the bulk's HSE06 band edges through the electrostatic potential in that middle, with spin–orbit coupling in the valence edge. It is the named face's, and the interface energy is the mean of that face's and the opposite one's. The interface energy is against the bulk semiconductor and the strained contact, whose strain energy is the learned potential's, at the chemical potentials given, which are in the middle of any range that is left free, and against the pure element for any added atoms. That with no reservoir has each cell at the potentials that favour it least, of those that the two crystals allow with the difference between the two mixed elements held as given. A relaxation has settled once its forces are under 0.12 eV/Å and the next step promises under 0.03 eV, or once they are under 0.35 eV/Å and two steps have gained under 0.03 eV.", "check_against_measurements": {"summary": "This method failed its comparison with measurements on such contacts. Against published electron barriers of 13 contacts on GaN and AlN, it was 1.16 eV off (root mean square), though studies of n-type and p-type layers differ by more than that among themselves. Within one study, the difference between two contacts was 1.00 eV off, which is worse than the 0.42 eV of predicting none. AlGaN₂, BN, most compounds and interface energies are unchecked. That comparison came before the search was made to favour stoichiometric faces, and a rerun of most of its cases was still worse than predicting none. The calculated gaps of GaN and AlN are 3.15 and 5.61 eV, against a measured 3.43 (Liu et al., MRS Proceedings) and 6.02 (Physical Review B 82, 075208, 2010). So these values are this method's, and aren't known to be a real contact's.", "properties": {}}, "notes": ["across this face the ordered alloy is a stack of pure planes, and each face is tried with only three of its four endings, so which parent compound's layer the contact meets, and a surplus of up to a plane, needn't be a preference", "on this polar face the barrier is rough, as the potential's slope in the semiconductor's middle is followed in a straight line to the face", "every interface is clean and at 0 K; the search lets the outer 3 to 4 Å of each crystal mix, which for a reactive metal can take up most or all of the contact, as that may be only 11 Å thick", "the search is short and can miss the lowest arrangement, and the barriers have no image lowering or band bending", "the k-mesh is shifted to leave out the zone's centre, so states at a band's very edge aren't sampled; a negative barrier means that the Fermi level lies in the band, and its size is rough", "VASP supplied the band edges' small steps from the k-mesh to the true extrema, and the spin–orbit shift", "the two mixed elements' chemical potentials differ as the energies of formation of AlN and GaN do, or as nearly as the contact allows", "in choosing the cells, any more or less N than a stoichiometric face has was priced at whichever end of the semiconductor's range of chemical potentials favours it least", "AlGaN₂ is an ordered crystal, which stands for the alloy with equal parts", "the search could add or remove outer atoms, so the element that meets the contact needn't be the one that usually ends this face"], "caution": "Some of these results are doubtful; see the notes after them.", "electron_barrier_eV": 1.31, "hole_barrier_eV": 2.87, "hse06_band_gap_eV": 4.18, "interface_energy_J_per_m2": -0.07, "interface_energy_with_no_reservoir_J_per_m2": 0.34, "values_are": "means over the cells", "cells_without_a_result": 0, "barrier_standard_error_eV": 0.27, "barrier_standard_error_is": "from the 0.27 eV by which such a contact's cells usually scatter", "chemical_potentials_against_the_elements_eV": {"Al": -2.13, "Ga": -0.17, "N": -1.12, "V": -0.09, "C": -0.17}, "cells": [{"contact_face": "(0001)", "contact_strains_percent": [-3.8, -3.8], "area_angstrom2": 60.0, "formula": "C27Al45Ga28N62V56", "electron_barrier_eV": 1.31, "hole_barrier_eV": 2.87, "interface_energy_J_per_m2": -0.07, "rough_electron_barrier_at_the_opposite_face_eV": 1.29, "k_mesh": [4, 4, 1], "largest_force_eV_per_angstrom": 0.092, "relaxation_settled": true, "thickest_mixed_layer_angstrom": 0.5, "contact_atoms": 101, "contact_atoms_over_3.6_angstrom_from_the_semiconductors": 62, "structure_from_the_learned_potential": {"lattice_angstrom": [[6.291, 5.448, 0.0], [-7.864, 2.724, 0.0], [2.739, 2.996, 39.275]], "species": ["V", "V", "V", "V", "V", "V", "V", "V", "V", "C", "C", "C", "C", "C", "C", "C", "C", "C", "V", "V", "V", "V", "V", "V", "V", "V", "V", "N", "N", "N", "N", "N", "N", "V", "Ga", "Ga", "Ga", "Ga", "N", "N", "N", "N", "N", "N", "Ga", "N", "Ga", "Ga", "Al", "Al", "Al", "Al", "Al", "Al", "Al", "N", "N", "N", "N", "N", "N", "N", "Ga", "Ga", "Ga", "Ga", "Ga", "Ga", "Ga", "N", "N", "N", "N", "N", "N", "N", "Al", "Al", "Al", "Al", "Al", "Al", "Al", "N", "N", "N", "N", "N", "N", "N", "Ga", "Ga", "Ga", "Ga", "Ga", "Ga", "Ga", "N", "N", "N", "N", "N", "N", "N", "Al", "Al", "Al", "Al", "Al", "Al", "Al", "N", "N", "N", "N", "N", "N", "N", "Ga", "Ga", "Ga", "Ga", "Ga", "Ga", "Ga", "N", "N", "N", "N", "N", "N", "N", "Al", "Al", "Al", "Al", "Al", "Al", "V", "N", "N", "N", "N", "N", "N", "N", "V", "V", "V", "V", "V", "V", "V", "V", "V", "C", "C", "C", "C", "C", "C", "C", "C", "C", "V", "V", "V", "V", "V", "V", "V", "V", "V", "Al", "Al", "Al", "Al", "Al", "Al", "Al", "Al", "Al", "V", "V", "V", "V", "V", "V", "V", "V", "V", "C", "C", "C", "C", "C", "C", "C", "C", "C", "V", "V", "V", "V", "V", "V", "V", "V", "V", "Al", "Al", "Al", "Al", "Al", "Al", "Al", "Al", "Al"], "cartesian_positions_angstrom": [[0.449, 1.234, -13.5], [-2.198, 2.102, -13.515], [-2.693, 4.903, -13.489], [-0.064, 3.987, -13.456], [-4.83, 3.045, -13.484], [2.542, 3.08, -13.448], [1.985, 5.725, -13.421], [-0.634, 6.644, -13.39], [4.619, 4.81, -13.378], [-1.132, 0.896, -12.394], [-1.654, 3.632, -12.379], [-6.414, 2.753, -12.368], [-3.791, 1.808, -12.345], [-4.29, 4.569, -12.334], [0.995, 2.752, -12.331], [0.41, 5.474, -12.217], [-2.168, 6.382, -12.196], [3.068, 4.559, -12.208], [-3.22, 3.34, -11.323], [-0.57, 2.386, -11.277], [-1.198, 5.067, -11.034], [-0.055, -0.213, -11.028], [0.946, 7.003, -11.089], [-3.77, 5.943, -11.062], [2.006, 1.54, -11.084], [-2.733, 0.699, -11.076], [1.485, 4.272, -10.993], [-2.855, 4.307, -9.734], [1.963, 5.93, -9.878], [-0.116, 3.788, -9.798], [2.635, 3.063, -9.858], [-6.29, 2.919, -9.834], [-1.257, 1.028, -9.79], [-1.689, 2.894, -9.356], [3.091, 3.579, -8.02], [-6.313, 3.547, -8.01], [1.632, 6.346, -8.021], [-1.532, 0.747, -7.852], [-1.593, 2.742, -7.36], [3.143, 5.385, -7.294], [-4.713, 2.701, -7.301], [0.011, 5.527, -7.31], [0.036, -0.067, -7.248], [1.574, 2.632, -7.257], [-1.573, 6.362, -8.164], [-3.146, 5.594, -7.232], [0.146, 3.716, -7.804], [-3.282, 3.823, -7.741], [-4.723, 2.708, -5.376], [-3.141, 5.499, -5.346], [-1.575, 2.725, -5.385], [-0.004, 5.478, -5.39], [0.015, -0.02, -5.364], [1.58, 2.694, -5.358], [3.138, 5.427, -5.381], [-6.285, 3.614, -4.806], [3.131, 3.628, -4.799], [-3.146, 3.643, -4.856], [-1.564, 6.356, -4.79], [-1.573, 0.908, -4.847], [-0.003, 3.637, -4.858], [1.579, 6.351, -4.824], [-6.291, 3.632, -2.846], [3.145, 3.632, -2.846], [-3.145, 3.632, -2.846], [-1.573, 6.356, -2.846], [-1.573, 0.908, -2.846], [0.0, 3.632, -2.846], [1.573, 6.356, -2.846], [-4.718, 2.724, -2.178], [-3.145, 5.448, -2.178], [-1.573, 2.724, -2.178], [0.0, 5.448, -2.178], [0.0, 0.0, -2.178], [1.573, 2.724, -2.178], [3.145, 5.448, -2.178], [-4.718, 2.724, -0.286], [-3.145, 5.448, -0.286], [-1.573, 2.724, -0.286], [0.0, 5.448, -0.286], [0.0, 0.0, -0.286], [1.573, 2.724, -0.286], [3.145, 5.448, -0.286], [-6.291, 3.632, 0.286], [3.145, 3.632, 0.286], [-3.145, 3.632, 0.286], [-1.573, 6.356, 0.286], [-1.573, 0.908, 0.286], [0.0, 3.632, 0.286], [1.573, 6.356, 0.286], [-6.291, 3.632, 2.252], [3.145, 3.632, 2.252], [-3.145, 3.632, 2.252], [-1.573, 6.356, 2.252], [-1.573, 0.908, 2.252], [0.0, 3.632, 2.252], [1.573, 6.356, 2.252], [-4.718, 2.724, 2.919], [-3.145, 5.448, 2.919], [-1.573, 2.724, 2.919], [0.0, 5.448, 2.919], [0.0, 0.0, 2.919], [1.573, 2.724, 2.919], [3.145, 5.448, 2.919], [-4.721, 2.726, 4.795], [-3.142, 5.451, 4.802], [-1.572, 2.719, 4.796], [-0.002, 5.454, 4.797], [0.003, -0.0, 4.803], [1.576, 2.721, 4.796], [3.15, 5.452, 4.8], [-6.29, 3.631, 5.416], [3.142, 3.633, 5.387], [-3.147, 3.626, 5.387], [-1.572, 6.359, 5.413], [-1.566, 0.906, 5.409], [0.001, 3.633, 5.379], [1.57, 6.36, 5.391], [0.003, 3.635, 7.302], [-3.151, 3.625, 7.318], [1.572, 6.366, 7.324], [3.139, 3.641, 7.322], [-6.3, 3.624, 7.366], [-1.548, 0.9, 7.36], [-1.577, 6.368, 7.368], [-3.165, 5.431, 7.996], [3.137, 5.465, 8.007], [-1.561, 2.743, 8.014], [0.012, 5.433, 8.021], [1.558, 2.731, 8.028], [-4.714, 2.723, 8.064], [-7.852, 2.727, 8.122], [-1.546, 2.709, 9.852], [-3.183, 5.432, 9.85], [3.145, 5.463, 9.863], [-0.031, 5.447, 9.863], [1.621, 2.788, 9.868], [-4.691, 2.72, 9.921], [-1.524, 8.167, 10.18], [-1.62, 6.266, 10.398], [3.156, 3.683, 10.425], [-1.589, 0.932, 10.434], [-3.096, 3.592, 10.564], [1.514, 6.346, 10.58], [-6.144, 3.753, 10.641], [0.016, 3.63, 10.694], [-1.978, 6.147, 12.368], [-6.273, 2.487, 12.372], [-4.123, 4.174, 12.378], [0.995, 2.345, 12.382], [-3.694, 1.436, 12.392], [0.62, 5.082, 12.397], [-1.096, 0.597, 12.419], [-1.536, 3.397, 12.399], [3.193, 4.132, 12.418], [-3.607, 5.713, 13.495], [-0.991, 4.855, 13.503], [-3.123, 3.0, 13.509], [1.602, 3.875, 13.51], [-0.532, 2.126, 13.52], [1.074, 6.649, 13.523], [3.658, 5.714, 13.542], [-5.728, 3.924, 13.544], [-1.531, 7.588, 13.56], [-2.578, 4.54, 14.695], [-2.078, 1.819, 14.706], [-4.682, 2.708, 14.706], [2.646, 2.7, 14.708], [-0.473, 6.334, 14.709], [4.742, 4.519, 14.717], [0.543, 0.912, 14.716], [2.116, 5.412, 14.72], [0.031, 3.623, 14.731], [-1.026, 0.592, 16.904], [-3.646, 1.493, 16.904], [3.173, 4.217, 16.908], [-6.264, 2.409, 16.903], [0.551, 5.13, 16.913], [1.077, 2.407, 16.909], [-2.066, 6.04, 16.903], [-1.547, 3.316, 16.904], [-4.161, 4.222, 16.9], [4.746, 4.52, 19.1], [2.125, 5.428, 19.101], [2.649, 2.702, 19.1], [-0.497, 6.337, 19.101], [0.026, 3.611, 19.102], [0.551, 0.888, 19.099], [-2.594, 4.52, 19.099], [-2.07, 1.796, 19.099], [-4.691, 2.704, 19.099], [3.697, 5.73, 20.264], [1.075, 6.638, 20.264], [1.6, 3.914, 20.262], [-1.546, 7.546, 20.265], [-1.022, 4.823, 20.263], [-0.497, 2.099, 20.264], [-3.643, 5.731, 20.262], [-3.119, 3.008, 20.262], [-5.74, 3.915, 20.263], [-1.019, 0.588, 21.427], [-3.641, 1.495, 21.428], [3.173, 4.215, 21.431], [-6.262, 2.403, 21.428], [0.551, 5.123, 21.433], [1.079, 2.403, 21.433], [-2.07, 6.031, 21.432], [-1.545, 3.312, 21.431], [-4.165, 4.22, 21.433], [4.748, 4.529, 23.615], [2.125, 5.436, 23.614], [2.644, 2.696, 23.642], [-0.5, 6.341, 23.616], [0.022, 3.594, 23.637], [0.551, 0.894, 23.625], [-2.599, 4.514, 23.644], [-2.07, 1.796, 23.626], [-4.686, 2.71, 23.624]]}, "structure_relaxed_in_r2scan": {"lattice_angstrom": [[6.291, 5.448, 0.0], [-7.864, 2.724, 0.0], [2.747, 2.985, 39.287]], "species": ["V", "V", "V", "V", "V", "V", "V", "V", "V", "C", "C", "C", "C", "C", "C", "C", "C", "C", "V", "V", "V", "V", "V", "V", "V", "V", "V", "N", "N", "N", "N", "N", "N", "V", "Ga", "Ga", "Ga", "Ga", "N", "N", "N", "N", "N", "N", "Ga", "N", "Ga", "Ga", "Al", "Al", "Al", "Al", "Al", "Al", "Al", "N", "N", "N", "N", "N", "N", "N", "Ga", "Ga", "Ga", "Ga", "Ga", "Ga", "Ga", "N", "N", "N", "N", "N", "N", "N", "Al", "Al", "Al", "Al", "Al", "Al", "Al", "N", "N", "N", "N", "N", "N", "N", "Ga", "Ga", "Ga", "Ga", "Ga", "Ga", "Ga", "N", "N", "N", "N", "N", "N", "N", "Al", "Al", "Al", "Al", "Al", "Al", "Al", "N", "N", "N", "N", "N", "N", "N", "Ga", "Ga", "Ga", "Ga", "Ga", "Ga", "Ga", "N", "N", "N", "N", "N", "N", "N", "Al", "Al", "Al", "Al", "Al", "Al", "V", "N", "N", "N", "N", "N", "N", "N", "V", "V", "V", "V", "V", "V", "V", "V", "V", "C", "C", "C", "C", "C", "C", "C", "C", "C", "V", "V", "V", "V", "V", "V", "V", "V", "V", "Al", "Al", "Al", "Al", "Al", "Al", "Al", "Al", "Al", "V", "V", "V", "V", "V", "V", "V", "V", "V", "C", "C", "C", "C", "C", "C", "C", "C", "C", "V", "V", "V", "V", "V", "V", "V", "V", "V", "Al", "Al", "Al", "Al", "Al", "Al", "Al", "Al", "Al"], "cartesian_positions_angstrom": [[0.444, 1.244, -13.53], [-2.193, 2.108, -13.534], [-2.697, 4.895, -13.494], [-0.063, 3.987, -13.47], [-4.837, 3.05, -13.51], [2.536, 3.102, -13.468], [1.97, 5.734, -13.438], [-0.648, 6.665, -13.412], [4.604, 4.825, -13.417], [-1.126, 0.89, -12.397], [-1.654, 3.641, -12.418], [-6.426, 2.766, -12.375], [-3.795, 1.814, -12.378], [-4.296, 4.582, -12.383], [0.992, 2.759, -12.353], [0.393, 5.496, -12.238], [-2.179, 6.403, -12.214], [3.067, 4.576, -12.237], [-3.212, 3.348, -11.366], [-0.585, 2.403, -11.297], [-1.22, 5.093, -11.032], [-0.018, -0.195, -10.98], [0.932, 7.029, -11.119], [-3.775, 5.946, -11.075], [2.003, 1.534, -11.14], [-2.722, 0.695, -11.111], [1.493, 4.27, -10.981], [-2.908, 4.324, -9.761], [1.957, 5.959, -9.886], [-0.141, 3.785, -9.815], [2.627, 3.11, -9.866], [-6.295, 2.965, -9.813], [-1.261, 1.01, -9.777], [-1.766, 2.84, -9.426], [3.087, 3.578, -8.02], [-6.31, 3.543, -7.997], [1.631, 6.344, -8.029], [-1.526, 0.753, -7.848], [-1.594, 2.754, -7.342], [3.144, 5.385, -7.282], [-4.702, 2.702, -7.282], [0.019, 5.512, -7.308], [0.035, -0.07, -7.235], [1.56, 2.639, -7.257], [-1.555, 6.362, -8.225], [-3.148, 5.593, -7.234], [0.127, 3.71, -7.87], [-3.279, 3.828, -7.773], [-4.718, 2.711, -5.38], [-3.14, 5.498, -5.364], [-1.574, 2.73, -5.397], [-0.004, 5.473, -5.409], [0.014, -0.023, -5.372], [1.573, 2.699, -5.371], [3.136, 5.428, -5.388], [-6.284, 3.617, -4.794], [3.131, 3.629, -4.79], [-3.143, 3.647, -4.829], [-1.563, 6.354, -4.78], [-1.574, 0.911, -4.829], [-0.002, 3.638, -4.832], [1.577, 6.352, -4.809], [-6.291, 3.632, -2.846], [3.145, 3.632, -2.846], [-3.145, 3.632, -2.846], [-1.573, 6.356, -2.846], [-1.573, 0.908, -2.846], [0.0, 3.632, -2.846], [1.573, 6.356, -2.846], [-4.718, 2.724, -2.178], [-3.145, 5.448, -2.178], [-1.573, 2.724, -2.178], [0.0, 5.448, -2.178], [0.0, 0.0, -2.178], [1.573, 2.724, -2.178], [3.145, 5.448, -2.178], [-4.718, 2.724, -0.286], [-3.145, 5.448, -0.286], [-1.573, 2.724, -0.286], [0.0, 5.448, -0.286], [0.0, 0.0, -0.286], [1.573, 2.724, -0.286], [3.145, 5.448, -0.286], [-6.291, 3.632, 0.286], [3.145, 3.632, 0.286], [-3.145, 3.632, 0.286], [-1.573, 6.356, 0.286], [-1.573, 0.908, 0.286], [0.0, 3.632, 0.286], [1.573, 6.356, 0.286], [-6.291, 3.632, 2.252], [3.145, 3.632, 2.252], [-3.145, 3.632, 2.252], [-1.573, 6.356, 2.252], [-1.573, 0.908, 2.252], [0.0, 3.632, 2.252], [1.573, 6.356, 2.252], [-4.718, 2.724, 2.919], [-3.145, 5.448, 2.919], [-1.573, 2.724, 2.919], [0.0, 5.448, 2.919], [0.0, 0.0, 2.919], [1.573, 2.724, 2.919], [3.145, 5.448, 2.919], [-4.725, 2.726, 4.807], [-3.145, 5.45, 4.817], [-1.575, 2.716, 4.809], [-0.007, 5.453, 4.81], [-0.0, -0.001, 4.822], [1.573, 2.72, 4.809], [3.146, 5.453, 4.815], [-6.289, 3.633, 5.4], [3.139, 3.635, 5.381], [-3.149, 3.625, 5.377], [-1.574, 6.356, 5.4], [-1.572, 0.909, 5.396], [-0.002, 3.632, 5.372], [1.566, 6.361, 5.383], [-0.0, 3.632, 7.314], [-3.154, 3.621, 7.326], [1.567, 6.366, 7.336], [3.134, 3.642, 7.338], [-6.31, 3.614, 7.378], [-1.545, 0.895, 7.378], [-1.581, 6.376, 7.383], [-3.17, 5.428, 7.965], [3.131, 5.466, 7.989], [-1.565, 2.744, 7.999], [0.01, 5.43, 8.005], [1.555, 2.724, 8.01], [-4.715, 2.722, 8.047], [-7.856, 2.725, 8.063], [-1.544, 2.717, 9.864], [-3.189, 5.426, 9.842], [3.141, 5.452, 9.878], [-0.021, 5.437, 9.874], [1.621, 2.772, 9.875], [-4.683, 2.714, 9.938], [-1.547, 8.135, 10.291], [-1.622, 6.245, 10.361], [3.164, 3.67, 10.381], [-1.598, 0.929, 10.387], [-3.099, 3.611, 10.54], [1.521, 6.348, 10.564], [-6.158, 3.722, 10.62], [0.026, 3.621, 10.682], [-1.954, 6.176, 12.365], [-6.258, 2.484, 12.388], [-4.098, 4.194, 12.369], [1.012, 2.324, 12.393], [-3.67, 1.398, 12.376], [0.62, 5.091, 12.407], [-1.093, 0.575, 12.41], [-1.537, 3.392, 12.422], [3.202, 4.134, 12.412], [-3.582, 5.72, 13.515], [-0.982, 4.854, 13.528], [-3.119, 2.987, 13.516], [1.62, 3.882, 13.525], [-0.514, 2.106, 13.535], [1.086, 6.651, 13.544], [3.676, 5.704, 13.572], [-5.697, 3.922, 13.556], [-1.518, 7.585, 13.596], [-2.563, 4.526, 14.692], [-2.058, 1.807, 14.706], [-4.663, 2.71, 14.706], [2.67, 2.695, 14.699], [-0.461, 6.339, 14.718], [4.76, 4.514, 14.717], [0.578, 0.909, 14.731], [2.124, 5.418, 14.712], [0.043, 3.612, 14.732], [-1.015, 0.589, 16.905], [-3.637, 1.492, 16.903], [3.179, 4.215, 16.907], [-6.252, 2.405, 16.907], [0.555, 5.125, 16.911], [1.09, 2.408, 16.911], [-2.058, 6.032, 16.903], [-1.539, 3.307, 16.905], [-4.15, 4.217, 16.904], [4.763, 4.522, 19.092], [2.142, 5.429, 19.093], [2.667, 2.706, 19.095], [-0.48, 6.34, 19.094], [0.046, 3.615, 19.097], [0.569, 0.891, 19.094], [-2.575, 4.522, 19.092], [-2.054, 1.798, 19.093], [-4.673, 2.706, 19.097], [3.707, 5.731, 20.26], [1.085, 6.639, 20.26], [1.61, 3.914, 20.26], [-1.536, 7.548, 20.26], [-1.011, 4.824, 20.259], [-0.488, 2.101, 20.26], [-3.632, 5.731, 20.259], [-3.109, 3.009, 20.26], [-5.729, 3.916, 20.26], [-1.018, 0.586, 21.424], [-3.642, 1.494, 21.425], [3.176, 4.216, 21.425], [-6.262, 2.402, 21.425], [0.552, 5.124, 21.425], [1.078, 2.401, 21.426], [-2.07, 6.032, 21.425], [-1.544, 3.311, 21.425], [-4.164, 4.219, 21.428], [4.762, 4.53, 23.605], [2.135, 5.438, 23.603], [2.654, 2.695, 23.628], [-0.489, 6.341, 23.604], [0.03, 3.59, 23.619], [0.564, 0.892, 23.612], [-2.591, 4.515, 23.626], [-2.06, 1.797, 23.606], [-4.673, 2.71, 23.613]]}}], "notes_on_the_results": {"notes": ["in cell 1 one or more of the contact's atoms have at least four N neighbours, as in their nitride, which the mixed layer's thickness can miss; the barrier is that of this reacted interface", "a negative interface energy may mean that the two crystals gain by reacting, or may come from where a free chemical potential was put in its range. The barrier is that of the arrangements found, and another search could give a different one", "the search could add or remove atoms at the chemical potentials given, as if from a reservoir, and the interface energy includes what that gained; had the two crystals been their only source, with pure elements left over or the alloy's proportions shifted, the same cells would give 0.34 J/m², or less if those elements reacted in turn"]}, "run_times": ["structure search with the learned potential PET-MAD, 2 runs (113 to 218 atoms): 676 to 1,261 s each on 16 vCPUs (AMD EPYC).", "r²SCAN relaxation in our DFT code (218 atoms): 330 s on 16 vCPUs (Intel Xeon).", "r²SCAN single point in our DFT code (218 atoms): 2,866 s on 16 vCPUs (Intel Xeon)."]}